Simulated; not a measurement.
{"formula": "Rb3CuMg2Br9", "space_group": "C2/m", "property": "refractive index and optical absorption", "method": {"name": "r²SCAN+rVV10 by independent particles, moved to HSE06's gap, without excitons, local fields, phonons or spin–orbit coupling", "program": "dft", "known_error": "We have no test on magnets, and in our tests on 54 other crystals with direct gaps over 1.2 eV, it missed the refractive index measured below the gap by 3% on average."}, "notes": ["The onsets share the error of HSE06's gap. In our tests on 44 magnetic insulators of 3d metals, HSE06 missed the measured gap, mostly an edge of absorption, by 0.7 eV on average, and was usually too wide.", "The remaining notes are on the crystal's structure and ground state.", "Without a U, the gap in r²SCAN+rVV10 of a compound with moments on an open d shell can be several times too narrow.", "r²SCAN+rVV10 can choose the wrong magnetic order, or give one to a crystal that really has none."], "caution": "Some of these results are doubtful; see the notes after them.", "structure": {"cell": {"a": 12.857, "b": 7.449, "c": 9.092, "beta": 92.1}, "sites": [["Rb", "2a", 0, 0, 0], ["Rb", "4i", 0.3434, 0, 0.3267], ["Cu", "2c", 0, 0, 0.5], ["Mg", "4i", 0.3318, 0, 0.8275], ["Br", "2b", 0, 0.5, 0], ["Br", "4e", 0.25, 0.25, 0], ["Br", "4i", 0.1376, 0, 0.6854], ["Br", "8j", 0.1025, 0.2506, 0.3477]], "relaxed_in": "r²SCAN+rVV10", "starting_structure": "a calculated one from the Alexandria database"}, "values": {"refractive_index_at_long_wavelengths": 1.97, "electronic_permittivity": 3.88, "refractive_index_at_589_nm": 2.13, "refractive_index_at_589_nm_by_polarisation": {"along b": 1.67, "at 21° from a": 2.2, "at 24° from c": 2.46}, "birefringence_at_long_wavelengths": 0.106, "birefringence_at_589_nm": 0.781, "abbe_number": null, "onset_of_direct_absorption_at_1_per_μm_eV": 1.55, "onset_above_band_gap_eV": 0.31, "onset_of_direct_absorption_at_10_per_μm_eV": 1.97, "direct_absorption_at_589_nm_per_μm": 14, "efficiency_of_an_ideal_solar_cell_0.5_μm_thick_by_direct_absorption_percent": 26.1}, "ground_state": {"method": "r²SCAN+rVV10", "program": "dft", "energy_above_hull_meV_per_atom": 47, "magnetic_order": "antiferromagnetic"}, "notes_on_the_results": {"notes": ["Every transition is moved up by 1.07 eV, which makes the least direct gap 1.24 eV, as in HSE06. That is also its band gap.", "The transition across r²SCAN+rVV10's least direct gap is forbidden or nearly so: its Kane energy 2|p|²/m is under 0.01 eV. No transition at that point up to 3.0 eV higher has a mean Kane energy of 1 eV.", "Direct absorption that is under 1 per μm, but can still matter in a thick piece, begins at the least direct gap of 1.24 eV.", "Some polarisation reaches 1 per μm at 1.24 eV, and at 1.66 eV all of them do, a spread of 0.42 eV. The first polarisation lies along b and the last at 11° from c, 90° apart. In between, the strongest absorption falls back to 0.51 per μm, at 1.47 eV.", "Up to 8 eV, the mean ε₂, smoothed by 0.1 eV, has peaks of 2.7 at 2.2 eV and 0.60 at 3.6 eV.", "Light of 589 nm lies above the direct gap, so the index there is the real part of a complex one, which we haven't tested and which can change fast with the wavelength. The mean index doesn't rise from 656 nm to 486, where it is 2.29 and 1.46, so it has no Abbe number.", "Sunlight (AM1.5G) offers 37.9 mA/cm² above the band gap of 1.24 eV, of which a film 500 nm thick on a mirror, with no reflection at its front, absorbs 30.0. With only the radiative loss of a perfect absorber with that gap, a film's efficiency would be 26.1%. That is as uncertain as the absorption near the edge.", "The shift exceeds the gap that it corrects, so the strength of the absorption near the edge is uncertain. Where that absorption is strong, the index is uncertain too, even at long wavelengths. In a magnet one shift for all transitions is crude, and those within an ion's own shell, which colour many such crystals, are missing.", "The remaining notes are on the crystal's structure and ground state.", "The crystal's relaxation began in space group P-3m1 with 15 atoms in the primitive cell, and didn't keep that symmetry.", "Against the structure on which the magnetic orders were first compared, the lowest one's relaxation strains the crystal by up to 1.9% and shifts atoms by up to 0.41 Å."]}, "run_times": {"this_property": ["HSE06 single point with band energies (60 atoms, 4 k-points, bands at 1 k-point, spin-polarised): 1.8 min on 32 vCPUs (Intel Xeon).", "r²SCAN+rVV10 single point with independent-particle optics (60 atoms, 72 k-points, 563 bands, k·p interpolation between the k-points, spin-polarised): 31 min on 16 vCPUs (Intel Xeon).", "r²SCAN+rVV10 single point with independent-particle optics (60 atoms, 72 k-points, 1 k-point for the optics, 76 empty bands, spin-polarised): 18 min on 16 vCPUs (Intel Xeon).", "Together these used 14 vCPU-hours."]}}